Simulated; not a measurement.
{"formula": "TlH3Cl6", "space_group": "R3m", "property": "relaxed structure and formation energy", "method": {"name": "r²SCAN+rVV10", "program": "dft", "known_error": "On molecular and organic crystals with hydrogen in our tests, none with a Hubbard U, it put 14 formation energies 0.1 eV per atom below their measured enthalpies, and made volumes 5% too small, on average. Its competing phases and elements may have used any of our builds. Put on one zero, their energies agreed within 0.13 meV per atom in nine of ten, but about one magnetic run in fifty ended in another state."}, "notes": ["The values with spin–orbit coupling rest on a further run, with no atom moved. All the others leave it out.", "The hull is built from a list of measured and predicted phases of these elements, in the same method. Most of those were relaxed by a learned potential and then loosely by DFT, which in a few left the potential's cell as it was.", "Without spin–orbit coupling, which lowers free atoms of Tl, Pb, Bi and Po, the cohesive energy is too high.", "The formation energy leaves out zero-point energy, which matters with so much hydrogen.", "A label such as Cl1 counts that element's sites, in the structure's order.", "The formation energy is relative to hcp Tl, H₂ molecules and Cl₂ molecules.", "Our list of phases has no other structure of this formula, so none was compared.", "The gap of a halide in r²SCAN+rVV10 is typically 25 to 35% too narrow, by our tests."], "structure": {"cell": {"a": 15.97, "c": 3.551}, "sites": [["Tl", "3a", 0, 0, 0], ["H", "9b", 0.1682, 0.8318, 0.4777], ["Cl", "9b", 0.0704, 0.9296, 0.4992], ["Cl", "9b", 0.1958, 0.8042, 0.7696]], "relaxed_in": "r²SCAN+rVV10", "before_relaxation": {"source": "a calculated one from the Alexandria database", "space_group": "R3m", "cell": {"a": 17.459, "c": 3.597}, "sites": [["Tl", "3a", 0, 0, 0], ["H", "9b", 0.1634, 0.8366, 0.5462], ["Cl", "9b", 0.0652, 0.9348, 0.4997], ["Cl", "9b", 0.1894, 0.8106, 0.8307]]}}, "values": {"formation_energy_eV_per_atom": -0.674, "energy_above_hull_meV_per_atom": 81, "cohesive_energy_eV_per_atom": 2.4, "band_gap_eV": 2.11, "gap_is_direct": false, "least_direct_gap_eV": 2.21, "density_g_per_cm3": 2.67, "volume_Å3_per_atom": 26.14, "magnetic_order": "none", "formation_energy_with_spin_orbit_eV_per_atom": -0.665, "band_gap_with_spin_orbit_eV": 2.11, "least_direct_gap_with_spin_orbit_eV": 2.22, "dimensions_of_bonding": 1, "is_polar": true, "nearest_neighbours_Å": {"H–Cl": 1.29, "Tl–Cl": 2.63}, "neighbours": {"Tl": "6 Cl (3 at 2.63 and 3 at 2.64 Å) [TlCl₆ trigonal prism]", "H": "1 Cl at 1.29 Å, facing 1 Cl at 2.63 Å (Cl–H···Cl 127°)", "Cl1": "2 Tl at 2.63 and 2.64 Å (85° apart)", "Cl2": "1 H at 1.29 Å"}, "shortest_distances_of_other_pairs_Å": {"Tl–Tl": 3.55}, "lowest_mixture_of_other_formulas": [{"formula": "HCl", "space_group": "Cmc2_1", "share_of_atoms": 0.6, "formation_energy_eV_per_atom": -0.632, "structure_is_from": "the Materials Project"}, {"formula": "TlCl3", "space_group": "C2/m", "share_of_atoms": 0.4, "formation_energy_eV_per_atom": -0.939, "structure_is_from": "the Materials Project"}], "energy_above_that_mixture_meV_per_atom": 81}, "notes_on_the_results": {"notes": ["DFT reaches this structure both by itself and after a learned potential has taken the relaxation's first steps. No distortion of lower symmetry was looked for, except any that an order of spins or orbitals brings, so the crystal may be unstable against one.", "Through its 6 Cl, Tl shares faces with 2 Tl.", "The strongest bonds, judged by their lengths, form chains and separate HCl groups, and the shortest contact between those is H–Cl at 2.63 Å. That joins two of one kind of part, and not parts of different kinds. Between atoms other than H it is Cl–Cl at 3.55 Å.", "No moments survive from a start with parallel spins.", "The band gap is indirect, from Γ to the zone-boundary point k = (0.5, 0, 0.5). The least direct gap lies at the zone-boundary point k = (0, 1, 0.5). Here k is in the reciprocal axes of the conventional cell."]}, "run_times": {"relaxation_and_ground_state": ["The learned potential PET-MAD, first guess at the structure, which DFT may not use (10 atoms): 16 s on 4 vCPUs (AMD EPYC).", "r²SCAN+rVV10 single point, 3 runs (10 atoms): from 10 s (28 k-points) to 23 s (32 k-points, spin-polarised) on 4 vCPUs (Intel Xeon), summing to 55 s.", "r²SCAN+rVV10 relaxation, 3 runs (10 atoms): from 19 s (28 k-points, 4 steps) to 38 s (40 k-points, 9 steps) on 4 vCPUs (Intel Xeon), summing to 85 s.", "r²SCAN+rVV10 relaxation (10 atoms, 189 k-points, 2 steps): 16 s on 16 vCPUs (Intel Xeon).", "r²SCAN+rVV10 single point with band energies, 2 runs (10 atoms, 63 k-points): 17 s (bands at 13 k-points) and 22 s (bands at 39 k-points) on 4 vCPUs (Intel Xeon).", "r²SCAN+rVV10+SOC single point with band energies (10 atoms, 28 k-points, bands at 9 k-points): 12 s on 16 vCPUs (Intel Xeon).", "Together these used 20 vCPU-minutes."]}}